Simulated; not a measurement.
{"formula": "Nd2O2(O2)", "space_group": "C2/m", "property": "electric field gradients and quadrupole couplings", "method": {"name": "r²SCAN", "program": "our DFT code", "known_error": "In our tests on 74 crystals, 83 quadrupole couplings of various elements lay typically 10% from the measured ones, and within 25% four times in five, though small ones can be far off."}, "notes": ["The gradients are for atoms at rest. Vzz is the tensor's principal value of largest size. A coupling is the size of eQVzz/h, for the isotope's tabulated quadrupole moment Q (Stone, IAEA, INDC(NDS)-0833, 2021). A site's number counts its element's sites in the structure's order.", "Any hyperfine field from the 4f moments of Nd is left out.", "The remaining notes are on the crystal's structure and ground state.", "Nd is calculated as trivalent, with its 4f electrons held in the core, so their moment and levels are left out. Its PAW file is pslibrary's, regenerated with an added f projector that was set by agreement with VASP.", "The gap in r²SCAN is usually too narrow, but the 4f levels that are left out, above all Pr's and Tb's, can really lie inside a wide gap, and make the real one narrower still."], "structure": {"cell": {"a": 6.719, "b": 4.035, "c": 6.518, "beta": 97.93}, "sites": [["Nd", "4i", 0.1984, 0, 0.2311], ["O", "4i", 0.1525, 0, 0.8583], ["O", "4i", 0.4226, 0, 0.5714]], "relaxed_in": "r²SCAN", "starting_structure": "a calculated one from the Materials Project"}, "values": {"sites": {"Nd": {"Vzz_1e21_V_per_m2": null}, "O1": {"Vzz_1e21_V_per_m2": 0.37, "asymmetry": 0.69, "Vzz_axis": "at 31° to its shortest bond (to Nd)", "isotope": "17O", "quadrupole_coupling_size_MHz": 0.227, "highest_NQR_line_MHz": 0.063}, "O2": {"Vzz_1e21_V_per_m2": 29.3, "asymmetry": 0.08, "Vzz_axis": "towards a neighbouring O", "isotope": "17O", "quadrupole_coupling_size_MHz": 18.2, "highest_NQR_line_MHz": 5.44}}}, "ground_state": {"method": "r²SCAN", "program": "our DFT code", "energy_above_hull_meV_per_atom": 0, "magnetic_order_without_4f_moments": "none"}, "notes_on_the_results": {"notes": ["In 10²¹ V/m², Vzz comes out as +5.03 (asymmetry 0.29) at Nd. That isn't given as a value, since the 4f electrons are frozen as a round shell, which leaves out their own gradient.", "By Löwdin's projections, O1's p orbital along the axis of Vzz holds 1.66 electrons, and the two across it 1.67 each on average; O2's p orbital along the axis of Vzz holds 1.05 electrons, and the two across it 1.81 each on average. These counts move charge from anions to cations, so they compare only between sites with like neighbours, and to about 0.03 electron. In our tests such counts followed large changes of a gradient, but not always those of about 10%."]}, "run_times": {"this_property": ["Our DFT code, r²SCAN single point with electric field gradients (6 atoms, 486 k-points): 8 s on 4 vCPUs (AMD EPYC).", "Our DFT code, r²SCAN single point (6 atoms, 486 k-points): 11 s on 4 vCPUs (AMD EPYC).", "Together these used 76 vCPU-seconds."]}}